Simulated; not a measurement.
{"formula": "TaNbS4", "space_group": "Pm", "property": "one free layer's structure and bands, and the energy to peel it off the crystal", "method": {"name": "r²SCAN+rVV10, with HSE06 for the gap that is marked so", "program": "dft", "known_error": "Layers with moments or a Hubbard U are all but untested against measurement, and in our tests of r²SCAN+rVV10 on others its exfoliation energies lay within the wide scatter of measurements for three crystals and 35% under the one measurement for a fourth, the gaps of 11 monolayers were on average a fifth narrower than tunnelling spectra give on a substrate (which itself narrows them), and the ionisation energies of three dichalcogenides were within 0.15 eV of the usual values on a substrate, so that with the narrow gaps their affinities came out 0.4 to 0.6 eV too large, while wide-gap BN's ionisation energy was 1.5 eV too small. Those tests were all without HSE06."}, "notes": ["The gap is called direct or indirect in the zone of the layer's magnetic cell.", "X lies along the layer's a, and Y along its b.", "The layer's other figures leave out spin–orbit coupling.", "The free layer keeps the order of spins that it has within the crystal, and no other was tried.", "The shortest contact between the crystal's layers is S–S.", "The layer was relaxed with about 14 Å of vacuum between its images, keeping its symmetry, and wasn't tested for distortions or unstable vibrations. Its cell is converged to about 0.3% by its stress, with any steps made between relaxations in fixed cells.", "The space group and the ground state are the bulk crystal's, as are the sizes of the errors in the later notes, though their warnings about the method hold for the layer too.", "The remaining notes are on the crystal's structure and ground state.", "The ground state's two gaps alone don't show whether spin–orbit coupling has inverted the bands.", "r²SCAN+rVV10 can choose the wrong magnetic order, or give one to a crystal that really has none."], "caution": "Some of these results are doubtful; see the notes after them.", "values": {"exfoliation_energy_meV_per_Å2": 22.0, "exfoliation_energy_meV_per_atom": 71, "layer_band_gap_eV": 0.29, "layer_gap_is_direct": null, "layer_least_direct_gap_eV": 0.36, "layer_least_direct_gap_at": "Γ", "layer_band_gap_hse06_eV": 0.72, "layer_band_gap_with_spin_orbit_eV": 0.23, "layer_ionisation_energy_eV": 6.25, "layer_electron_affinity_eV": 5.96, "layer_magnetic_order": "antiferromagnetic", "layer_thickness_between_outermost_nuclei_Å": 3.14, "layer_strain_when_freed_percent": 0.0, "layer_spacing_in_the_crystal_Å": 6.15, "shortest_contact_between_layers_Å": 3.58}, "structure": {"free_layer": {"layer_group_in_its_standard_setting": "pm2m", "cell": {"a": 3.332, "b": 11.55, "gamma": 90.0}, "columns": ["element", "x", "y", "height_Å", "moment_within_its_sphere_μB"], "atoms": [["Ta", 0.0, 0.0819, 0.0, 0.1], ["Ta", 0.0, 0.5819, 0.0, -0.1], ["Nb", 0.5, 0.3338, 0.0, -0.48], ["Nb", 0.5, 0.8338, 0.0, 0.48], ["S", 0.0, 0.4181, -1.569, 0.0], ["S", 0.0, 0.9181, -1.569, 0.0], ["S", 0.5, 0.1661, -1.55, 0.0], ["S", 0.5, 0.6661, -1.55, 0.0], ["S", 0.5, 0.1661, 1.55, 0.0], ["S", 0.5, 0.6661, 1.55, 0.0], ["S", 0.0, 0.4181, 1.569, 0.0], ["S", 0.0, 0.9181, 1.569, 0.0]], "relaxed_in": "r²SCAN+rVV10"}, "bulk_crystal": {"cell": {"a": 5.775, "b": 3.332, "c": 6.443, "beta": 107.42}, "sites": [["Ta", "1a", 0, 0, 0], ["Nb", "1b", 0.4964, 0.5, 0.0002], ["S", "1a", 0.2427, 0, 0.7455], ["S", "1a", 0.4131, 0, 0.2556], ["S", "1b", 0.7475, 0.5, 0.7483], ["S", "1b", 0.9161, 0.5, 0.2525]], "relaxed_in": "r²SCAN+rVV10", "starting_structure": "a calculated one from the Open Quantum Materials Database"}}, "ground_state": {"method": "r²SCAN+rVV10", "program": "dft", "energy_above_hull_meV_per_atom": 0, "magnetic_order": "antiferromagnetic"}, "notes_on_the_results": {"notes": ["The layer's gap comes out indirect, with its valence top at Γ and its conduction bottom at a point 0.8 of the way from Γ to X, but by under 0.1 eV, too little for the method to settle.", "In HSE06, by the DFT code, at the same positions and without spin–orbit coupling, the layer's gap is 0.72 eV. The crystal's gap in HSE06 is 0.52 eV.", "In the DFT code's r²SCAN+rVV10, the layer's gap is 0.23 eV with spin–orbit coupling and 0.29 eV without. The run with the coupling was started with the spins along the layer's normal.", "The cell given is the layer's magnetic one, with 2 times the area of its chemical cell.", "The remaining notes are on the crystal's structure and ground state.", "The crystal's relaxation began in space group Amm2 with 6 atoms in the primitive cell, and didn't keep that symmetry.", "Calculated moments can open a gap as narrow as this crystal's in one that is really a metal, as r²SCAN's do in TaSe₂, though a real gap may also be wider."]}, "run_times": {"this_property": ["r²SCAN+rVV10 single point, 6 runs (12 atoms, spin-polarised): from 10 s to 26 s (both of those: 180 k-points) on 16 vCPUs, summing to 1.8 min.", "r²SCAN+rVV10 single point (12 atoms, 30 k-points, spin-polarised, cell with vacuum): 23 s on 4 vCPUs (Intel Xeon).", "r²SCAN+rVV10 relaxation in a fixed cell, 3 runs (12 atoms, 30 k-points, spin-polarised, cell with vacuum): from 10 s (4 steps) to 14 s (5 steps) on 16 vCPUs, summing to 37 s.", "r²SCAN+rVV10 single point with band energies, 5 runs (12 atoms, spin-polarised, cell with vacuum): from 12 s (24 k-points, bands at 14 k-points) to 59 s (30 k-points, bands at 63 k-points) on 16 vCPUs (Intel Xeon), summing to 3.1 min.", "HSE06 single point with band energies, 2 runs (12 atoms, 10 k-points, spin-polarised, cell with vacuum): 39 s (bands at 3 k-points) and 50 s (bands at 5 k-points) on 32 vCPUs (Intel Xeon).", "HSE06 single point with band energies, 2 runs (12 atoms, 30 k-points, spin-polarised): 40 s (bands at 5 k-points) and 51 s (bands at 8 k-points) on 16 vCPUs.", "PBEsol+U single point, 2 runs (12 atoms, spin-polarised): 6 s (12 k-points) and 8 s (6 k-points, cell with vacuum) on 4 vCPUs.", "HSE06 single point (12 atoms, 10 k-points, spin-polarised, cell with vacuum): 20 s on 32 vCPUs (Intel Xeon).", "HSE06 single point (12 atoms, 30 k-points, spin-polarised): 20 s on 16 vCPUs (AMD EPYC).", "r²SCAN+rVV10+SOC single point with band energies (12 atoms, 24 k-points, bands at 14 k-points, cell with vacuum): 48 s on 16 vCPUs (Intel Xeon).", "Together these used 3.2 vCPU-hours."]}}